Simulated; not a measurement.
{"formula": "ThZrF8", "space_group": "P2_1/c", "property": "band gap", "method": {"name": "HSE06, without phonons or spin–orbit coupling, but for the values that name the coupling", "program": "dft"}, "notes": ["The change that spin–orbit coupling makes to the gap is from HSE06 made self-consistent with it.", "Coordinates of k are in the reciprocal axes of the conventional cell."], "structure": {"cell": {"a": 8.264, "b": 8.557, "c": 16.435, "beta": 100.74}, "sites": [["Th", "4e", 0.1657, 0.0971, 0.3892], ["Th", "4e", 0.2782, 0.5926, 0.3221], ["Zr", "4e", 0.205, 0.2236, 0.1358], ["Zr", "4e", 0.3256, 0.7353, 0.5789], ["F", "4e", 0.0276, 0.635, 0.3752], ["F", "4e", 0.0453, 0.0903, 0.5949], ["F", "4e", 0.0485, 0.6095, 0.2209], ["F", "4e", 0.0805, 0.7222, 0.0743], ["F", "4e", 0.1608, 0.1433, 0.8513], ["F", "4e", 0.2267, 0.5134, 0.5994], ["F", "4e", 0.2331, 0.2447, 0.5148], ["F", "4e", 0.2322, 0.6408, 0.8362], ["F", "4e", 0.2443, 0.1256, 0.2513], ["F", "4e", 0.2723, 0.5708, 0.0028], ["F", "4e", 0.2929, 0.0903, 0.7111], ["F", "4e", 0.3379, 0.6331, 0.4684], ["F", "4e", 0.3459, 0.7146, 0.2007], ["F", "4e", 0.4551, 0.1326, 0.4094], ["F", "4e", 0.4576, 0.2062, 0.1466], ["F", "4e", 0.4784, 0.0882, 0.8765]], "relaxed_in": "r²SCAN", "starting_structure": "a calculated one from the Materials Project"}, "values": {"band_gap_eV": 8.25, "gap_type": "indirect", "valence_top_at": "zone-boundary point k = (0.5, 0.5, 0)", "conduction_bottom_at": "Γ", "least_direct_gap_eV": 8.3, "least_direct_gap_at": "zone-boundary point k = (0.5, 0, 0)", "band_gap_with_spin_orbit_eV": 8.24, "gap_type_with_spin_orbit": "indirect, but nearly direct", "least_direct_gap_with_spin_orbit_eV": 8.26}, "ground_state": {"method": "r²SCAN", "program": "dft", "energy_above_hull_meV_per_atom": 0, "band_gap_eV": 6.64, "band_gap_with_spin_orbit_eV": 6.64, "magnetic_order": "none"}, "notes_on_the_results": {"on_the_method": {"known_error": "In our tests on 19 halides to which it gave over 6 eV, HSE06 was 2 eV narrower than the measured gap on average."}}, "run_times": {"this_property": ["HSE06 single point with band energies, 2 runs (80 atoms, 4 k-points): 81 s (bands at 2 k-points) and 2.5 min (bands at 7 k-points) on 32 vCPUs (Intel Xeon).", "HSE06+SOC single point with band energies (80 atoms, 4 k-points, bands at 2 k-points): 16 min on 32 vCPUs (Intel Xeon).", "Together these used 10 vCPU-hours."]}}